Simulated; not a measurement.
{"series": "Core levels after adsorption of the hydrides of Si, P, S and Cl on hydroxylated wurtzite ZnO(0001), with 5.6 bridging OH per nm²", "what_changes": "the element", "about": "These values are gathered from the members' own records, and the series may have further members that aren't given here. A pair of members is compared in the methods that have both. The methods disagree on it if two put it in opposite orders, each by more than any stated margin, and it's otherwise too close to tell if one is within that margin. Signs are counted likewise. A percentage is null where the mean size is within the margin. Agreement between methods doesn't show that they're right.", "quantities": [{"quantity": "shift of the named atom's line from the free molecule's, in eV", "methods_and_checks": ["Plane-wave PAW DFT in VASP 6.6.1, as the difference of total energies with and without a core hole, corrected on a surface for the hole's periodic images. Each functional takes the same structure, which r²SCAN+rVV10 in our DFT code relaxed, mostly from a learned potential's proposal. Each element's binding energies are tied to one measured line, so the functionals' agreement on their size shows little, and it's their changes between members that test them. The runs have a frozen core, and on our test molecules r²SCAN's 2p shifts of Al, Si, P and S were on average 6 to 7% larger than all-electron PySCF's, by up to 0.6 eV, and some metals' were off by as large a share or more. A small shift whose initial- and final-state parts nearly cancel can be off by a larger one. A member with unlike atoms of an element gives the sort that its note names. Unless the quantity names an element, that atom can be of another element from one member to the next, as the one that binds comes first. Outside metals each face has its own zero, its vacuum level, so a change of binding energy between faces includes that of their potentials, and spectra wouldn't show it as it stands. Members can differ in their site and coverage, and their own records have the known errors."], "members": [{"member": "SiH4", "note": "2p3/2 of Si in SiH4, bonded to 4 H, and to O of the surface; counted from free SiH4's Si bonded to 4 H; its own record has a doubt; its sort is unchecked against measurements", "r²SCAN": -2.85, "HSE06": -2.75, "PBEsol": -2.96}, {"member": "PH3", "note": "2p3/2 of P in PH3, bonded to 3 H, and to Zn of the surface; counted from free PH3's P bonded to 3 H; its own record has a doubt; its sort is unchecked against measurements", "r²SCAN": -1.82, "HSE06": -1.7, "PBEsol": -1.97}], "agreement": {"margin": 0.1, "all methods": {"on_each_member's_sign": {"agree": 2, "disagree": 0}, "on_each_pair's_order": {"agree": 1, "disagree": 0}}, "HSE06 against r²SCAN": {"on_each_member's_sign": {"agree": 2, "disagree": 0}, "on_each_pair's_order": {"agree": 1, "disagree": 0}, "mean_difference": 0.11, "mean_absolute_difference_as_percent_of_the_mean_size": 4.7, "mean_absolute_difference_in_changes_between_members_as_percent_of_their_mean_size": 1.9}, "PBEsol against r²SCAN": {"on_each_member's_sign": {"agree": 2, "disagree": 0}, "on_each_pair's_order": {"agree": 1, "disagree": 0}, "mean_difference": -0.13, "mean_absolute_difference_as_percent_of_the_mean_size": 5.6, "mean_absolute_difference_in_changes_between_members_as_percent_of_their_mean_size": 3.9}}}, {"quantity": "shift from the substrate's own line, of a surface atom that the species has changed, in eV", "methods_and_checks": ["Plane-wave PAW DFT in VASP 6.6.1, as the difference of total energies with and without a core hole, corrected on a surface for the hole's periodic images. Each functional takes the same structure, which r²SCAN+rVV10 in our DFT code relaxed, mostly from a learned potential's proposal. Each element's binding energies are tied to one measured line, so the functionals' agreement on their size shows little, and it's their changes between members that test them. The runs have a frozen core, and on our test molecules r²SCAN's 2p shifts of Al, Si, P and S were on average 6 to 7% larger than all-electron PySCF's, by up to 0.6 eV, and some metals' were off by as large a share or more. A small shift whose initial- and final-state parts nearly cancel can be off by a larger one. A member with unlike atoms of an element gives the sort that its note names. Unless the quantity names an element, that atom can be of another element from one member to the next, as the one that binds comes first. Outside metals each face has its own zero, its vacuum level, so a change of binding energy between faces includes that of their potentials, and spectra wouldn't show it as it stands. Members can differ in their site and coverage, and their own records have the known errors."], "members": [{"member": "SiH4", "note": "1s of surface O bonded to H and Zn, and to Si of the species; its own record has a doubt; its sort is unchecked against measurements. Its polar slab has a field that, by a PBEsol test of one ending, lowers the top's lines against the substrate's own by roughly 0.2 eV, which can be most of a shift.", "r²SCAN": 1.81, "HSE06": 1.92, "PBEsol": 1.6}, {"member": "PH3", "note": "2p3/2 of surface Zn bonded to 3 O, and to P of the species; its own record has a doubt; its sort is unchecked against measurements. Its polar slab has a field that, by a PBEsol test of one ending, lowers the top's lines against the substrate's own by roughly 0.2 eV, which can be most of a shift.", "r²SCAN": 0.45, "HSE06": 0.5, "PBEsol": 0.42}], "agreement": {"margin": 0.1, "all methods": {"on_each_member's_sign": {"agree": 2, "disagree": 0}, "on_each_pair's_order": {"agree": 1, "disagree": 0}}, "HSE06 against r²SCAN": {"on_each_member's_sign": {"agree": 2, "disagree": 0}, "on_each_pair's_order": {"agree": 1, "disagree": 0}, "mean_difference": 0.08, "mean_absolute_difference_as_percent_of_the_mean_size": 7.1, "mean_absolute_difference_in_changes_between_members_as_percent_of_their_mean_size": 4.4}, "PBEsol against r²SCAN": {"on_each_member's_sign": {"agree": 2, "disagree": 0}, "on_each_pair's_order": {"agree": 1, "disagree": 0}, "mean_difference": -0.12, "mean_absolute_difference_as_percent_of_the_mean_size": 10.6, "mean_absolute_difference_in_changes_between_members_as_percent_of_their_mean_size": 13.2}}}]}